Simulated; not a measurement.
{"series": "Binding of C₂H₃O₂⁻, to give Sn(II) with n × acetate, at a net charge of +2 − n", "what_changes": "the number of ligands, n", "about": "These values are gathered from the members' own records, and the series may have further members that aren't given here. A pair of members is compared in the methods that have both. The methods disagree on it if two put it in opposite orders, each by more than any stated margin, and it's otherwise too close to tell if one is within that margin. Signs are counted likewise. A percentage is null where the mean size is within the margin. Agreement between methods doesn't show that they're right.", "quantities": [{"quantity": "log₁₀ K of binding, with 12 outer waters", "methods_and_checks": ["Single points in def2-TZVPD and SMD water, with any CCSD(T) in a local approximation (DLPNO) and near its basis limit, on B3LYP-D4's structures and vibrations of the lowest forms that a learned potential proposed, at 25 °C. Any CCSD(T) has ωB97M-V's outer waters. All methods share their arrangements, which scatter by about 6 kJ/mol a solute, so small differences between members may be chance. Against 553 binding constants that were measured, or follow from measured constants, ωB97M-V's values with 12 outer waters were 2.5 powers of ten off on average (50% of their mean size), with a mean error of +1.8. The other methods' average misses were: PBE0-D3(BJ) 3.3, r²SCAN-D4 2.9, CCSD(T) 2.5 (on 131). Between like-charged cases that differ only in the ion or the ligand, the 2741 changes were off by 67% of their measured mean size, and 92% of the 1754 of a power of ten or more had the right sign. Within one oxidation state, the 2708 changes were off by 67% of their measured mean size, and 92% of the 1736 of a power of ten or more had the right sign. The check of ωB97M-V, whose marks were 2 powers of ten, 50% and 85%, was missed."], "members": [{"member": "n = 1", "note": "[Sn(H₂O)₅]²⁺ + C₂H₃O₂⁻ ⇌ [Sn(C₂H₃O₂)(H₂O)₃]⁺ + 2 H₂O.", "ωB97M-V": 3.8, "PBE0-D3(BJ)": 5.2, "r²SCAN-D4": 4.3}, {"member": "n = 2", "note": "[Sn(C₂H₃O₂)(H₂O)₃]⁺ + C₂H₃O₂⁻ ⇌ [Sn(C₂H₃O₂)₂(H₂O)₂] + H₂O.", "ωB97M-V": 3.5, "PBE0-D3(BJ)": 2.5, "r²SCAN-D4": 1.9}], "agreement": {"margin": 0.5, "all methods": {"on_each_member's_sign": {"agree": 2, "disagree": 0}, "on_each_pair's_order": {"agree": 0, "disagree": 0, "too_close_to_tell": 1}}, "PBE0-D3(BJ) against ωB97M-V": {"on_each_member's_sign": {"agree": 2, "disagree": 0}, "on_each_pair's_order": {"agree": 0, "disagree": 0, "too_close_to_tell": 1}, "mean_difference": 0.2, "mean_absolute_difference_as_percent_of_the_mean_size": 32.9, "mean_absolute_difference_in_changes_between_members_as_percent_of_their_mean_size": null}, "r²SCAN-D4 against ωB97M-V": {"on_each_member's_sign": {"agree": 2, "disagree": 0}, "on_each_pair's_order": {"agree": 0, "disagree": 0, "too_close_to_tell": 1}, "mean_difference": -0.55, "mean_absolute_difference_as_percent_of_the_mean_size": 28.8, "mean_absolute_difference_in_changes_between_members_as_percent_of_their_mean_size": null}}}, {"quantity": "log₁₀ K of binding, with no outer waters", "methods_and_checks": ["Single points in def2-TZVPD and SMD water, with any CCSD(T) in a local approximation (DLPNO) and near its basis limit, on B3LYP-D4's structures and vibrations of the lowest forms that a learned potential proposed, at 25 °C. Each species' form was chosen by ωB97M-V, allowing for outer waters, and so needn't be its lowest without them, or in another method. Against 553 binding constants that were measured, or follow from measured constants, ωB97M-V's values with no outer waters were 9.3 powers of ten off on average (185% of their mean size), with a mean error of +9.3. The other methods' average misses were: PBE0-D3(BJ) 10.0, r²SCAN-D4 10.1, LC-ωPBE-D3(BJ) 10.4, CCSD(T) 9.1 (on 188). Between like-charged cases that differ only in the ion or the ligand, the 2741 changes were off by 121% of their measured mean size, and 93% of the 1754 of a power of ten or more had the right sign. Within one oxidation state, the 2708 changes were off by 120% of their measured mean size, and 93% of the 1736 of a power of ten or more had the right sign. The check of ωB97M-V, whose marks were 2 powers of ten, 50% and 85%, was missed."], "members": [{"member": "n = 1", "note": "[Sn(H₂O)₅]²⁺ + C₂H₃O₂⁻ ⇌ [Sn(C₂H₄O₂)(OH)(H₂O)₂]⁺ + 2 H₂O.", "ωB97M-V": 10.3, "PBE0-D3(BJ)": 10.8, "r²SCAN-D4": 11.1, "LC-ωPBE-D3(BJ)": 11.4, "CCSD(T)": 11.8}, {"member": "n = 2", "note": "[Sn(C₂H₄O₂)(OH)(H₂O)₂]⁺ + C₂H₃O₂⁻ ⇌ [Sn(C₂H₃O₂)₂(H₂O)₂] + H₂O.", "ωB97M-V": 9.1, "PBE0-D3(BJ)": 8.6, "r²SCAN-D4": 9.1, "LC-ωPBE-D3(BJ)": 8.7, "CCSD(T)": 10.0}], "agreement": {"margin": 0.5, "all methods": {"on_each_member's_sign": {"agree": 2, "disagree": 0}, "on_each_pair's_order": {"agree": 1, "disagree": 0}}, "PBE0-D3(BJ) against ωB97M-V": {"on_each_member's_sign": {"agree": 2, "disagree": 0}, "on_each_pair's_order": {"agree": 1, "disagree": 0}, "mean_difference": 0.0, "mean_absolute_difference_as_percent_of_the_mean_size": 5.2, "mean_absolute_difference_in_changes_between_members_as_percent_of_their_mean_size": 83.3}, "r²SCAN-D4 against ωB97M-V": {"on_each_member's_sign": {"agree": 2, "disagree": 0}, "on_each_pair's_order": {"agree": 1, "disagree": 0}, "mean_difference": 0.4, "mean_absolute_difference_as_percent_of_the_mean_size": 4.1, "mean_absolute_difference_in_changes_between_members_as_percent_of_their_mean_size": 66.7}, "LC-ωPBE-D3(BJ) against ωB97M-V": {"on_each_member's_sign": {"agree": 2, "disagree": 0}, "on_each_pair's_order": {"agree": 1, "disagree": 0}, "mean_difference": 0.35, "mean_absolute_difference_as_percent_of_the_mean_size": 7.7, "mean_absolute_difference_in_changes_between_members_as_percent_of_their_mean_size": 125.0}, "CCSD(T) against ωB97M-V": {"on_each_member's_sign": {"agree": 2, "disagree": 0}, "on_each_pair's_order": {"agree": 1, "disagree": 0}, "mean_difference": 1.2, "mean_absolute_difference_as_percent_of_the_mean_size": 12.4, "mean_absolute_difference_in_changes_between_members_as_percent_of_their_mean_size": 50.0}}}, {"quantity": "the product's shortest bond from the centre to that ligand, in Å", "methods_and_checks": ["B3LYP-D4 in C-PCM water, with no outer waters. Each species' form was chosen by ωB97M-V, allowing for outer waters, and so needn't be its lowest without them, or in another method."], "members": [{"member": "n = 1", "note": "In [Sn(C₂H₄O₂)(OH)(H₂O)₂]⁺.", "B3LYP-D4": 2.457}, {"member": "n = 2", "note": "In [Sn(C₂H₃O₂)₂(H₂O)₂].", "B3LYP-D4": 2.198}]}]}